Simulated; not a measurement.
{"formula": "RbLuMnTe3", "space_group": "Cmcm", "property": "band gap", "method": {"name": "HSE06, without phonons or spin–orbit coupling, but for the values that name the coupling", "program": "dft", "known_error": "In our tests on eight chalcogenides of divalent manganese, HSE06 missed the measured gap by 0.3 eV on average, and was about 1 eV too narrow in the one oxide."}, "notes": ["Whether the gap is direct is judged in the zone of the magnetic cell, which is twice as large as the crystal's primitive cell and folds its bands.", "That is with the moments along c, and is only an estimate, since a magnet's band edges may be other states in the two methods.", "The remaining notes are on the crystal's structure and ground state.", "r²SCAN+rVV10 can choose the wrong magnetic order, or give one to a crystal that really has none."], "caution": "The crystal's structure or ground state is in some doubt; see the notes after the results.", "structure": {"cell": {"a": 4.354, "b": 15.993, "c": 11.491}, "sites": [["Rb", "4c", 0, 0.2527, 0.25], ["Lu", "4a", 0, 0, 0], ["Mn", "4c", 0, 0.5387, 0.25], ["Te", "4c", 0, 0.9355, 0.25], ["Te", "8f", 0, 0.3727, 0.5521]], "relaxed_in": "r²SCAN+rVV10", "starting_structure": "a calculated one, made by putting other elements into a structure from the Materials Project or the Crystallography Open Database and relaxing it with the learned potential PET-OMat"}, "values": {"band_gap_eV": 2.22, "gap_type": "indirect", "least_direct_gap_eV": 2.36, "band_gap_with_spin_orbit_eV": 2.04}, "ground_state": {"method": "r²SCAN+rVV10", "program": "dft", "energy_above_hull_meV_per_atom": 0, "band_gap_eV": 1.74, "band_gap_with_spin_orbit_eV": 1.56, "magnetic_order": "antiferromagnetic"}, "notes_on_the_results": {"notes": ["The gap with spin–orbit coupling is HSE06's, less the 0.18 eV that the coupling takes from the gap in r²SCAN+rVV10 on this structure.", "The remaining notes are on the crystal's structure and ground state.", "The ground state's band edges weren't searched for again with spin–orbit coupling, so its gap with that may be too wide."]}, "run_times": {"this_property": ["HSE06 single point with band energies (24 atoms, 8 k-points, bands at 5 k-points, spin-polarised): 55 s on 32 vCPUs (AMD EPYC).", "PBEsol+U single point (24 atoms, 4 k-points, spin-polarised): 7 s on 4 vCPUs (AMD EPYC).", "HSE06 single point (24 atoms, 8 k-points, spin-polarised): 25 s on 32 vCPUs (AMD EPYC).", "Together these used 43 vCPU-minutes."]}}